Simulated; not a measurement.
{"formula": "Sr3Co2O4Cl2", "space_group": "I4/mmm", "property": "quasiparticle band gap", "method": {"name": "G₀W₀ from r²SCAN, without phonons or spin–orbit coupling, but for the values that name the coupling", "program": "VASP 6.6.1", "known_error": "In our tests on 16 magnetic insulators of 3d metals, G₀W₀ from r²SCAN missed the measured gap, mostly an optical one, by 0.35 eV on average and by 1.1 at worst, and was usually too narrow."}, "notes": ["The d orbitals of Co are filled as in the ground state, but neither r²SCAN nor G₀W₀ has a U.", "Whether the gap is direct is judged in the zone of the magnetic cell, which is twice as large as the crystal's primitive cell and folds its bands.", "VASP gives the quasiparticle levels, in the ground state's magnetic order, and our own scripts extrapolate them in k-points and basis and interpolate them between k-points.", "The remaining notes are on the crystal's structure and ground state.", "r²SCAN+U can choose the wrong magnetic order, or give one to a crystal that really has none."], "caution": "Some of these results are doubtful; see the notes after them.", "structure": {"cell": {"a": 4.013, "c": 22.365}, "sites": [["Sr", "2a", 0, 0, 0], ["Sr", "4e", 0, 0, 0.1505], ["Co", "4e", 0, 0, 0.4249], ["O", "8g", 0, 0.5, 0.0768], ["Cl", "4e", 0, 0, 0.2973]], "relaxed_in": "r²SCAN+U (U = 2.3 eV on Co)", "starting_structure": "a calculated one from the Materials Project"}, "values": {"band_gap_eV": 2.12, "gap_type": "direct, or nearly so", "least_direct_gap_eV": 2.12, "numerical_error_eV": 0.18, "band_gap_with_spin_orbit_eV": 2.11, "band_gap_in_r²SCAN_eV": 1.21, "quasiparticle_weight_at_valence_top": 0.65, "quasiparticle_weight_at_conduction_bottom": 0.67}, "ground_state": {"method": "r²SCAN+U", "program": "our DFT code", "energy_above_hull_meV_per_atom": 26, "band_gap_eV": 2.0, "magnetic_order": "antiferromagnetic"}, "notes_on_the_results": {"notes": ["Other k-points, in another valley or along a flat band, lie so near an edge in energy that whether the gap is direct is too close to tell.", "In r²SCAN+U the valence-band top lies elsewhere.", "By their charge within the atoms' spheres, the states at the top are 70% Co d and 20% O p, and those at the bottom 65% Co d. In these runs r²SCAN's own gap is 1.21 eV, and these two states lie 1.38 eV apart in it. The electrons' permittivity ε∞, in the RPA on r²SCAN's orbitals, is 4.5 on the finest mesh, and 4.0 on the one before. The quasiparticles' weights Z are 0.65 at the top and 0.67 at the bottom.", "Convergence: meshes of 4 and 8 k-points, with the screening and the empty bands cut off at 100 eV, put the two edge states 2.39 eV apart. Extrapolating the mesh changes that by −0.01 eV, and extrapolating the basis by −0.26 eV. These steps are numerical, and only their sum is G₀W₀'s gap. The basis's effect was found by G₀W₀ from r²SCAN+U on a coarse mesh, in the chemical cell with parallel spins, with cutoffs of up to 330 eV, and carried to these states by a fit on their orbitals. The gap's numerical error is about ±0.18 eV, mostly from the basis.", "With spin–orbit coupling and the spins along c, the gap is 2.11 eV. The shifts are those of like states in self-consistent r²SCAN+U, at the edges' k-points and others near them in energy. That run has a U of 4 eV, starts from the collinear filling of the d orbitals, and tries no other."]}, "run_times": {"this_property": ["VASP, G₀W₀@r²SCAN quasiparticle energies with ground states in r²SCAN+U and r²SCAN (22 atoms, 4 k-points, 928 bands, 100 eV screening cutoff, spin-polarised): 17 min on 16 vCPUs (AMD EPYC).", "VASP, G₀W₀@r²SCAN quasiparticle energies with ground states in r²SCAN+U and r²SCAN (22 atoms, 2×2×2 k-mesh, 928 bands, 100 eV screening cutoff, spin-polarised): 39 min on 32 vCPUs (Intel Xeon).", "VASP, ground state for G₀W₀, unfinished (11 atoms, 9 k-points): 2.4 min on 16 vCPUs (AMD EPYC).", "VASP, G₀W₀@r²SCAN+U quasiparticle energies with their ground state (11 atoms, 9 k-points, 464 bands, 100 eV screening cutoff, spin-polarised): 6.1 min on 16 vCPUs (AMD EPYC).", "VASP, G₀W₀@r²SCAN+U quasiparticle energies with their ground state, 2 runs (11 atoms, 9 k-points, spin-polarised): 71 min (1,760 bands, 260 eV screening cutoff) and 2.7 h (2,496 bands, 330 eV screening cutoff) on 32 vCPUs (AMD EPYC).", "VASP, r²SCAN+U band energies with and without spin–orbit coupling, including their ground state (22 atoms, 4 k-points, spin-polarised): 21 min on 16 vCPUs (AMD EPYC).", "Together these used 158 vCPU-hours."]}}